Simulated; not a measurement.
{"formula": "Y2MnCo", "space_group": "R3m", "property": "relaxed structure and formation energy", "method": {"name": "r²SCAN+rVV10", "program": "our DFT code", "known_error": "On layered crystals in our tests, it missed measured formation enthalpies by 0.08 eV per atom and volumes by 1.9% on average. Its competing phases and elements may have used any of our builds. Put on one zero, their energies agreed within 0.13 meV per atom in nine of ten, but about one magnetic run in fifty ended in another state."}, "notes": ["A learned potential took the relaxation's first steps, and DFT finished it. No distortion of lower symmetry was looked for, except any that an order of spins or orbitals brings, so the crystal may be unstable against one.", "The hull is built from a list of measured and predicted phases of these elements, in the same method. Most of those were relaxed by a learned potential and then loosely by DFT, which in a few left the potential's cell as it was.", "In our tests the cohesive energies of 22 transition metals missed by 0.4 eV per atom on average, and a compound carries its elements' errors in proportion.", "The states at the Fermi level are averaged over about 0.1 eV.", "A label such as Y1 counts that element's sites, in the structure's order.", "Our list of phases has no other structure of this formula, so none was compared.", "r²SCAN puts the magnetic metals Cr, Fe and Co too low in energy beside many of their compounds, so one that has been made can seem unstable, most of all where that element is among its competing phases. In our tests, the formation energies of CoSb, Co₂P, Zr₂Co, HfCo₂, FeGe, FeSi and Cr₃Si lay about 0.1 to 0.2 eV per atom above measured ones, but those of Pt's alloys with Cr or Fe (CrPt₃, FePt, FePt₃ and Fe₃Pt) lay about as far below.", "r²SCAN+rVV10 can give a metal moments that are too large, or that the real one lacks, and can choose the wrong order."], "structure": {"cell": {"a": 3.894, "c": 21.246}, "sites": [["Y", "3a", 0, 0, 0], ["Y", "3a", 0, 0, 0.1825], ["Mn", "3a", 0, 0, 0.4232], ["Co", "3a", 0, 0, 0.7634]], "relaxed_in": "r²SCAN+rVV10", "before_relaxation": {"source": "a calculated one from the Alexandria database", "space_group": "R3m", "cell": {"a": 3.923, "c": 20.728}, "sites": [["Y", "3a", 0, 0, 0], ["Y", "3a", 0, 0, 0.1822], ["Mn", "3a", 0, 0, 0.4227], ["Co", "3a", 0, 0, 0.7627]]}}, "values": {"formation_energy_eV_per_atom": 0.035, "energy_above_hull_meV_per_atom": 147, "cohesive_energy_eV_per_atom": 4.25, "band_gap_eV": 0.0, "states_at_fermi_level_per_eV_per_atom": 0.48, "unenhanced_sommerfeld_coefficient_mJ_per_K2_per_mol_of_atoms": 1.14, "density_g_per_cm3": 5.21, "volume_Å3_per_atom": 23.25, "magnetic_order": "antiferromagnetic", "kind_of_order_is_decided_in_this_method": true, "net_moment_μB_per_formula_unit": 0.0, "dimensions_of_bonding": 2, "is_polar": true, "nearest_neighbours_Å": {"Mn–Co": 2.25, "Y–Co": 2.89, "Y–Mn": 2.95}, "neighbours": {"Y1": "3 Mn at 2.95 Å and 3 Co at 3.05 Å", "Y2": "3 Co at 2.89 Å and 3 Mn at 2.99 Å", "Mn": "3 Co at 2.25 Å and 6 Y (3 at 2.95 and 3 at 2.99 Å)", "Co": "3 Mn at 2.25 Å and 6 Y (3 at 2.89 and 3 at 3.05 Å)"}, "shortest_distances_of_other_pairs_Å": {"Y–Y": 3.88, "Mn–Mn": 3.89, "Co–Co": 3.89}, "lowest_mixture_of_other_formulas": [{"formula": "Mn2Co", "space_group": "I4/mmm", "share_of_atoms": 0.375, "formation_energy_eV_per_atom": -0.234, "structure_is_from": "our own calculations"}, {"formula": "Y", "share_of_atoms": 0.375}, {"formula": "YCo", "space_group": "R-3m", "share_of_atoms": 0.25, "formation_energy_eV_per_atom": -0.096, "structure_is_from": "the Materials Project"}], "energy_above_that_mixture_meV_per_atom": 147}, "repeats": [{"of": "relaxation and ground state", "report": ["VASP relaxed Y₂MnCo again in r²SCAN+rVV10, from our DFT code's structure but with its own starting spins, with VASP's own PAW files and energies of the elements. Our DFT code's values are in brackets.", "It has space group R3m, with a = 3.899 Å (3.894 Å), c = 21.254 Å (21.246 Å), and no atom shifted by more than 0.003 Å within the cell.", "Formation energy: 0.040 eV per atom (0.035).", "Volume: 23.32 Å³ per atom (23.25).", "Gap: 0.00 eV (0.00).", "Net moment: 0.00 μB per formula unit (0.00).", "Largest site moment: 2.67 μB (2.65).", "Magnetism: antiferromagnetic, with no net moment. Spins are parallel out to 6.75 Å, and opposed in all of the Co–Mn pairs at 7.23 Å and in all at 7.30 Å. The spins form alternating (001) layers, 7.1 Å apart. The moments within atomic spheres, whose radii are about 0.4 of each atom's shortest bond and so grow with it, are Y1 ±0.17, Y2 ±0.09, Mn ±2.67, Co ±0.55 μB.", "This is the lowest state found from 16 collinear starts. On the structure relaxed from parallel spins, rougher runs with fewer k-points give the states these energies in meV per Mn or Co atom, by the share of Mn–Mn pairs that are opposed: this order (none at 3.91 Å and all at 7.29 Å), −2.8; parallel, 0; 2/3 at 3.91 Å and 1/3 at 7.29 Å, +4.3; 2/3 at 3.91 Å and 2/3 at 7.29 Å, +10.9. With each relaxed and with the full k-points, this state lies 8.5 meV per Mn or Co atom below parallel spins. The list leaves out the state without moments, which lies at +384."], "run_times": {"this_calculation": ["The learned potential PET-OMat, finite-difference Hessian to precondition DFT's relaxation, 8 runs: from 8 s (8 atoms) to 15 s (4 atoms) on 4 vCPUs, summing to 79 s."]}}], "notes_on_the_results": {"notes": ["The strongest bonds, judged by their lengths, form layers, and the shortest contact between those is Y–Y at 3.91 Å.", "The formation energy is relative to hcp Y (ferromagnetic in r²SCAN+rVV10, unlike the real metal; the moments lower that metal by about 40 meV per Y atom), antiferromagnetic δ-Mn (lower in r²SCAN+rVV10 than its usual form) and ferromagnetic fcc Co (lower in r²SCAN+rVV10 than its usual form)."]}, "run_times": {"relaxation_and_ground_state": ["The learned potential PET-OMat, first guess at the structure, which DFT may not use (4 atoms): 8 s on 4 vCPUs (AMD EPYC).", "Our DFT code, r²SCAN+rVV10 single point, 12 runs: from 7 s (4 atoms, 500 k-points, light settings) to 29 s (8 atoms, 256 k-points, spin-polarised, light settings) on 4 vCPUs (AMD EPYC), summing to 3.6 min.", "Our DFT code, r²SCAN+rVV10 single point, 10 runs (spin-polarised): from 14 s (8 atoms, 256 k-points, light settings) to 78 s (8 atoms, 1,568 k-points) on 16 vCPUs (AMD EPYC), summing to 4.9 min.", "Our DFT code, r²SCAN+rVV10 relaxation, 7 runs (spin-polarised): from 17 s (4 atoms, 500 k-points, 6 steps) to 86 s (4 atoms, 2,704 k-points, 7 steps) on 16 vCPUs (AMD EPYC), summing to 4.9 min.", "Our DFT code, r²SCAN+rVV10 single point with band energies (8 atoms, 1,568 k-points, bands at 140 k-points, spin-polarised): 42 s on 16 vCPUs (AMD EPYC).", "Together these used 3.1 vCPU-hours."]}}